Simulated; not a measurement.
{"formula": "Ca4Sb2O", "space_group": "I4/mmm", "property": "point defect", "of": {"defect": "interstitial H"}, "method": {"name": "HSE06 supercell at one k-point, with the atoms held where r²SCAN+rVV10 left them after a search in PBEsol, and corrected for its size", "program": "VASP 6.6.1, with our DFT code for the band gap and the permittivities, and pydefect 0.10.1 for the correction", "known_error": "Hydrogen's levels were 0.09 eV from measured ones on average in eight semiconductors."}, "notes": ["Charges from +1 to −1 were calculated, in a supercell of 49 atoms whose images lie 10.4 Å apart. There, at one mean-value k-point, away from Γ, VASP relaxed twelve defect structures with PBEsol, and then, with r²SCAN+rVV10, the best at each charge that the defect held. A relaxation stops, often at its first step in the second functional, once it is predicted to gain under 4 meV more in the first or 8 meV in the second, and that gain is counted. One that runs out of steps may have up to 50 meV left. The size correction (after Kumagai and Oba) uses a static permittivity of 17 to 33 by axis.", "Only its likeliest places were calculated, so a lower one may have been missed. Only the nearest neighbours are listed, so longer bonds may be left out.", "The remaining notes are on the crystal's structure and ground state.", "The gap in r²SCAN+rVV10 is typically 20 to 30% too narrow, by our tests.", "With spin–orbit coupling a gap in r²SCAN+rVV10 is usually too narrow, so it needn't be nearer the real one than the gap without."], "structure": {"cell": {"a": 4.668, "c": 16.212}, "sites": [["Ca", "4c", 0, 0.5, 0], ["Ca", "4e", 0, 0, 0.1651], ["Sb", "4e", 0, 0, 0.3607], ["O", "2a", 0, 0, 0]], "relaxed_in": "r²SCAN+rVV10", "starting_structure": "a measured one from the Crystallography Open Database"}, "values": {"host_band_gap_eV": 1.54, "stable_charges": [1, -1], "transition_levels": [{"charges": "+1/-1", "above_valence_band_eV": 0.63, "below_conduction_band_eV": 0.91}]}, "ground_state": {"method": "r²SCAN+rVV10", "program": "our DFT code", "energy_above_hull_meV_per_atom": 0, "magnetic_order": "none"}, "notes_on_the_results": {"notes": ["VASP then ran HSE06 on four of the defect's structures and on the perfect cell, with the atoms held. Those are the states that were stable in r²SCAN or might become so, and the hybrid hasn't tested any other charge. The valence-band top is the perfect cell's highest level, moved by r²SCAN's step from its k-point to the true top, and the gap of 1.5 eV is HSE06's by our DFT code. These values leave out spin–orbit coupling, which narrows the ground state's gap by 0.18 eV.", "As the Fermi level rises through the gap, the defect's charge goes from +1 to −1. (+1/−1) lies 0.63 eV above the valence-band top and 0.91 eV below the conduction-band bottom. It takes more than one electron at once (negative U), and there the charge 0 lies 0.43 eV higher.", "Counting from the valence-band top, the study from r²SCAN+rVV10's energies, in the same gap, has (+1/−1) at 0.54 eV.", "At a charge of +1, it has 1 Sb at 1.76 Å. At a charge of −1, it has 4 Ca at 2.39 Å."]}, "run_times": {"this_property": ["Our DFT code, r²SCAN single point, 2 runs (7 atoms): 6 s (75 k-points) and 7 s (243 k-points) on 4 vCPUs (Intel Xeon Platinum 8488C).", "Our DFT code, r²SCAN single point with band energies, 5 runs (7 atoms, 75 k-points): from 4 s (bands at 5 k-points) to 8 s (bands at 55 k-points) on 4 vCPUs, summing to 29 s.", "Our DFT code, HSE06 single point with band energies (7 atoms, 147 k-points, bands at 2 k-points): 58 s on 16 vCPUs (AMD EPYC).", "Our DFT code, r²SCAN single point with band energies (7 atoms, 147 k-points, bands at 4 k-points): 7 s on 4 vCPUs (AMD EPYC).", "Our DFT code, r²SCAN DFPT Γ-point phonons, permittivity and Born charges with their ground state (7 atoms, 100 k-points, 600-point k-mesh for the density and further k-points of its own for the field's response): 37 s on 16 vCPUs (AMD EPYC).", "pydefect, finite-size charge corrections, 17 runs: 2 to 3 s each on 4 vCPUs, summing to 41 s.", "Its runs, timed or not, include those on the perfect crystal, and the semilocal search for the defect's structures."]}}